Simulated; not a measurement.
{"formula": "BiSF", "space_group": "P6_3mc", "property": "Bader charges", "method": {"name": "r²SCAN, with Bader's analysis of the density", "program": "our DFT code", "known_error": "In our tests on over 100 crystals, our DFT code's and VASP's mean charges of an element differed by 0.01 e in the median, and by about 0.3 e at most, in perchlorates, where our DFT code's match a calculation with all the electrons."}, "notes": ["A Bader charge is not an oxidation state: in a salt it's usually smaller, and in an alloy it also counts how the atoms share the space.", "Our own script averages the atoms' charges, and gives any maximum of the density on a bond between two like atoms of a non-metal or metalloid to those atoms.", "The values leave out spin–orbit coupling.", "The remaining notes are on the crystal's structure and ground state.", "Without spin–orbit coupling, the gap in r²SCAN of a compound of Pb, Bi or Po can be far wider than the real one, as it is in PbTe and Bi₂Te₃.", "With spin–orbit coupling a gap in r²SCAN is usually too narrow, so it needn't be nearer the real one than the gap without."], "structure": {"cell": {"a": 4.043, "c": 9.226}, "sites": [["Bi", "2b", "1/3", "2/3", 0], ["S", "2b", "1/3", "2/3", 0.3425], ["F", "2a", 0, 0, 0.0847]], "relaxed_in": "r²SCAN", "starting_structure": "a calculated one from the Open Quantum Materials Database"}, "values": {"mean_charges_e": {"Bi": 1.69, "S": -0.88, "F": -0.8}, "mean_basin_volumes_Å3": {"Bi": 20.9, "S": 29.7, "F": 14.7}}, "ground_state": {"method": "r²SCAN", "program": "our DFT code", "energy_above_hull_meV_per_atom": 61, "magnetic_order": "none"}, "run_times": {"this_property": ["Our DFT code, r²SCAN single point with Bader charges (6 atoms, 324 k-points): 8 s on 4 vCPUs (AMD EPYC)."]}}